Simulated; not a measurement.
{"material": "amorphous Ni₅₅Ta₂₀Si₁₅Al₁₀", "family": "amorphous metals", "design": {"base": "Ni", "second": "Ta", "second_percent": 20, "third": "Al", "third_percent": 10, "fourth": "Si", "fourth_percent": 15}, "nominal_atomic_percent": {"Al": 10.0, "Ni": 55.0, "Si": 15.0, "Ta": 20.0}, "method": "One cell of this glass, which learned potentials quenched from the melt and DFT then relaxed. One cell's values scatter about the glass's. So fast a quench leaves more disorder than a real glass has, and the composition may really crystallise or unmix. VASP then calculated the cells in r²SCAN at one k-point, without spin. A cell counts as relaxed if no force is over 0.15 eV/Å. A learned potential proposes how the ions follow a strain, and directions in which it slides are pinned. That can leave one cell's modulus a fifth too high. The moduli are Voigt's averages, an upper bound. Neighbours are counted within the mean of their solid-angle shells, and their means are over the atoms. The mean bond length is over all those pairs. The check against measurements used each kind of bond's median instead, and not this mean. The formation energy is from the elements' crystals and molecules, whose runs had their own cutoff and k-meshes, with no correction.", "check_against_measurements": {"summary": "Against measurements on amorphous metals, this method's mean error, and its root-mean-square error in a change, were: density 3% high and 9% (31 cases); Young's modulus 9% low and 17% (58 cases, and 2 with no value). Over amorphous materials of all sorts, they were 1% high and 2% for 50 bond lengths, and 1% high and 13% for 53 coordination numbers. No formation energy or thermal conductivity was compared. Magnetisations were compared almost only for alloys rich in Fe, Co and Ni. The spins start parallel, so a dilute alloy can keep a moment here and really be no ferromagnet, as Co₄₅Y₅₅ did, with 0.12 T.", "properties": {"density": {"bar": "missed, with an error in a change of 9%, against a bar of 5.5% and 80% for predicting no change", "least_change_taken_as_resolved": "10%"}, "Young's modulus": {"bar": "missed, with an error in a change of 17% (20% among films), against a bar of 11% and 81% for predicting no change", "least_change_taken_as_resolved": "22%"}}}, "atoms_in_the_cell": {"Al": 10, "Ni": 55, "Si": 15, "Ta": 20}, "density_g_per_cm3": 9.915, "youngs_modulus_gpa": null, "mean_coordination": 11.98, "mean_bond_length_angstrom": 2.629, "formation_energy_ev_per_atom": -0.345, "bulk_modulus_gpa": null, "shear_modulus_gpa": null, "failures": [], "structure_from_the_learned_potential": {"cubic_cell_side_angstrom": 10.808, "positions_angstrom": {"Al": [[7.02, 0.183, 4.214], [8.414, 2.49, 10.553], [3.084, 2.369, 2.902], [5.057, 2.774, 4.739], [4.439, 0.895, 6.777], [5.378, 7.523, 10.128], [2.079, 7.672, 7.343], [0.882, 4.07, 2.983], [6.513, 7.609, 7.143], [6.731, 0.962, 8.728]], "Ni": [[2.852, 6.58, 5.349], [9.63, 8.673, 9.137], [3.07, 4.221, 4.7], [8.237, 2.617, 7.878], [3.174, 9.764, 6.797], [8.318, 9.671, 2.447], [9.826, 5.905, 10.027], [3.158, 6.539, 0.3], [6.872, 8.049, 1.147], [4.546, 1.885, 9.047], [5.893, 5.655, 8.873], [9.4, 5.01, 1.595], [6.635, 1.55, 6.201], [7.254, 9.486, 8.441], [10.568, 9.209, 5.736], [7.367, 6.358, 5.274], [8.212, 8.859, 4.882], [4.911, 6.296, 4.079], [5.962, 10.283, 1.916], [3.807, 0.634, 1.13], [2.498, 2.473, 10.136], [10.624, 1.488, 6.966], [4.659, 4.248, 2.66], [9.976, 3.954, 6.598], [3.742, 3.159, 6.87], [1.386, 0.798, 0.581], [10.158, 8.535, 3.463], [6.207, 1.322, 0.266], [9.45, 2.763, 2.479], [8.842, 7.856, 7.058], [0.728, 5.284, 5.23], [7.378, 2.562, 3.822], [9.77, 0.951, 0.87], [5.968, 9.852, 6.127], [6.401, 3.467, 9.851], [3.342, 8.474, 9.456], [9.278, 0.487, 8.999], [4.276, 7.102, 7.724], [1.502, 5.348, 9.643], [2.644, 4.198, 1.067], [5.42, 1.706, 2.627], [7.777, 7.342, 9.478], [2.266, 1.364, 7.686], [7.248, 3.92, 5.825], [5.273, 9.996, 10.361], [0.195, 9.936, 1.822], [0.757, 1.692, 2.641], [0.819, 5.853, 1.009], [1.109, 3.435, 8.345], [2.366, 5.24, 7.232], [5.079, 4.986, 0.368], [6.931, 3.494, 1.575], [10.792, 6.319, 3.165], [0.012, 2.645, 4.689], [8.239, 6.82, 2.993]], "Si": [[9.822, 3.895, 8.928], [4.993, 9.469, 8.2], [4.378, 8.158, 5.533], [5.947, 3.313, 7.687], [10.711, 10.118, 10.405], [1.207, 7.959, 1.953], [1.525, 3.323, 6.186], [7.762, 1.206, 1.988], [2.139, 10.757, 2.645], [5.121, 6.642, 1.807], [6.651, 4.882, 3.589], [4.532, 2.834, 0.62], [9.762, 7.026, 5.149], [0.533, 1.457, 9.251], [8.797, 2.167, 5.573]], "Ta": [[3.756, 4.425, 9.15], [0.246, 3.395, 0.359], [3.73, 8.908, 1.449], [2.7, 6.079, 2.877], [8.565, 10.581, 6.686], [4.245, 10.508, 4.107], [9.524, 7.709, 1.01], [9.162, 4.611, 4.178], [5.034, 5.314, 6.27], [1.099, 7.803, 10.094], [7.889, 10.07, 10.798], [1.861, 0.787, 5.23], [6.191, 8.37, 3.577], [7.975, 5.353, 7.748], [0.675, 9.94, 7.795], [10.71, 6.242, 7.692], [7.452, 5.602, 0.295], [1.895, 8.755, 4.391], [2.839, 10.771, 9.632], [9.936, 0.246, 3.97]]}}, "structure_relaxed_by_dft": {"cubic_cell_side_angstrom": 10.808, "positions_angstrom": {"Al": [[7.097, 0.18, 4.255], [8.409, 2.442, 10.583], [3.077, 2.421, 2.946], [5.063, 2.781, 4.774], [4.423, 0.885, 6.804], [5.325, 7.512, 10.147], [2.029, 7.709, 7.228], [0.835, 4.047, 2.974], [6.557, 7.688, 7.062], [6.728, 0.966, 8.736]], "Ni": [[2.838, 6.603, 5.326], [9.633, 8.62, 9.218], [3.072, 4.219, 4.745], [8.214, 2.637, 7.886], [3.118, 9.776, 6.836], [8.335, 9.694, 2.469], [9.781, 5.914, 9.978], [3.101, 6.619, 0.396], [6.858, 8.059, 1.161], [4.541, 1.907, 9.04], [5.887, 5.716, 8.824], [9.358, 4.958, 1.547], [6.617, 1.531, 6.222], [7.254, 9.502, 8.447], [10.674, 9.17, 5.757], [7.373, 6.354, 5.276], [8.266, 8.828, 4.909], [4.888, 6.365, 4.072], [5.951, 10.32, 1.978], [3.837, 0.658, 1.111], [2.51, 2.522, 10.103], [10.583, 1.473, 6.967], [4.666, 4.274, 2.686], [9.923, 3.931, 6.57], [3.739, 3.155, 6.907], [1.399, 0.865, 0.581], [10.156, 8.505, 3.449], [6.188, 1.323, 0.27], [9.45, 2.735, 2.453], [8.938, 7.827, 7.102], [0.726, 5.298, 5.18], [7.379, 2.577, 3.823], [9.738, 0.799, 0.965], [5.958, 9.888, 6.113], [6.4, 3.495, 9.86], [3.292, 8.486, 9.457], [9.278, 0.436, 9.029], [4.264, 7.219, 7.669], [1.506, 5.229, 9.652], [2.621, 4.163, 1.096], [5.415, 1.774, 2.633], [7.743, 7.376, 9.495], [2.245, 1.343, 7.68], [7.21, 3.916, 5.824], [5.294, 9.971, 10.374], [0.393, 9.873, 1.856], [0.76, 1.698, 2.638], [0.769, 5.807, 0.972], [1.064, 3.388, 8.302], [2.388, 5.245, 7.206], [5.025, 5.035, 0.366], [6.951, 3.524, 1.565], [10.757, 6.308, 3.121], [10.781, 2.603, 4.666], [8.2, 6.793, 2.948]], "Si": [[9.787, 3.871, 8.937], [4.987, 9.465, 8.195], [4.317, 8.247, 5.478], [5.949, 3.346, 7.69], [10.77, 10.065, 10.46], [1.277, 7.855, 1.838], [1.49, 3.32, 6.159], [7.735, 1.208, 2.008], [2.22, 0.036, 2.649], [5.134, 6.635, 1.837], [6.626, 4.892, 3.63], [4.549, 2.87, 0.614], [9.77, 6.984, 5.146], [0.528, 1.427, 9.271], [8.762, 2.135, 5.583]], "Ta": [[3.773, 4.466, 9.123], [0.228, 3.364, 0.35], [3.794, 8.934, 1.508], [2.68, 6.009, 2.917], [8.595, 10.528, 6.697], [4.304, 10.631, 4.129], [9.522, 7.719, 1.017], [9.145, 4.589, 4.129], [5.051, 5.362, 6.261], [1.063, 7.661, 9.962], [7.874, 10.087, 0.005], [1.858, 0.751, 5.232], [6.235, 8.385, 3.599], [7.983, 5.387, 7.741], [0.632, 9.947, 7.859], [10.763, 6.089, 7.615], [7.424, 5.623, 0.298], [1.873, 8.787, 4.231], [2.892, 0.001, 9.646], [10.001, 0.207, 3.987]]}}, "notes_on_the_results": {"why_null": "Values of youngs_modulus_gpa, bulk_modulus_gpa and shear_modulus_gpa that aren't known to be sound are left out."}, "run_times": ["melt and quench on the learned potential PET-MAD-S 1.6, 6 runs (100 atoms): 5,220 to 6,069 s each on 4 vCPUs (AMD EPYC, Intel Xeon).", "r²SCAN relaxation in VASP, 6 runs (100 atoms): 796 to 1,998 s each on 16 vCPUs (AMD EPYC, Intel Xeon).", "r²SCAN elastic constants in VASP, 6 runs (100 atoms): 1,036 to 1,690 s each on 16 vCPUs (AMD EPYC, Intel Xeon)."]}